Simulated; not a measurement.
{"formula": "Na3CeNp2N6", "space_group": "C2/m", "property": "Bader charges", "method": {"name": "r²SCAN, with Bader's analysis of the density", "program": "our DFT code", "known_error": "In our tests on over 100 crystals, our DFT code's and VASP's mean charges of an element differed by 0.01 e in the median, and by about 0.3 e at most, in perchlorates, where our DFT code's match a calculation with all the electrons."}, "notes": ["Sites are numbered by element in the order of the structure's list, and are given only where an element's atoms differ by 0.05 e or more.", "A Bader charge is not an oxidation state: in a salt it's usually smaller, and in an alloy it also counts how the atoms share the space.", "Our own script averages the atoms' charges, and gives any maximum of the density on a bond between two like atoms of a non-metal or metalloid to those atoms.", "Electrons between the atoms, as in an electride, count as an atom's unless the density has a maximum there.", "The values leave out spin–orbit coupling.", "The remaining notes are on the crystal's structure and ground state.", "r²SCAN leaves the 4f electron of trivalent Ce at the Fermi level, which can make an insulator a metal. A partly filled 4f shell has several states in r²SCAN, and a calculation can end in one that is up to 0.1 eV per atom above the lowest.", "A partly filled 5f shell has several states in r²SCAN, and a calculation can end in one that is up to 0.1 eV per atom above the lowest, with another gap and another ranking of the magnetic orders. In our tests, r²SCAN's volumes for metals with moments on uranium, plutonium or americium ran from 6% too small to 15% too large.", "The ground state's moments on neptunium are the spins alone, without the orbital moments that spin–orbit coupling brings. The real moments on neptunium, and their order, may be quite different, and in many such metals they vanish.", "DFT can miss strong correlation in the 5f bands of neptunium, so the real states at the Fermi level may be quite different.", "r²SCAN can give a metal moments that are too large, or that the real one lacks, and can choose the wrong order."], "values": {"mean_charges_e": {"Na": 0.84, "Ce": 2.0, "Np": 2.24, "N": -1.5}, "charges_of_unlike_sites_e": {"N1": -1.54, "N2": -1.46, "N3": -1.5}, "mean_basin_volumes_Å3": {"Na": 9.1, "Ce": 17.4, "Np": 16.3, "N": 17.2}}, "structure": {"cell": {"a": 14.776, "b": 3.573, "c": 7.006, "beta": 102.83}, "sites": [["Na", "2a", 0, 0, 0], ["Na", "4i", 0.329, 0, 0.6608], ["Ce", "2c", 0, 0, 0.5], ["Np", "4i", 0.3315, 0, 0.1674], ["N", "4i", 0.1559, 0, 0.6228], ["N", "4i", 0.1891, 0, 0.0609], ["N", "4i", 0.4722, 0, 0.2584]], "relaxed_in": "r²SCAN", "starting_structure": "a calculated one from the Alexandria database"}, "ground_state": {"method": "r²SCAN", "program": "our DFT code", "energy_above_hull_meV_per_atom": 6, "magnetic_order": "antiferromagnetic"}, "run_times": {"this_property": ["Our DFT code, r²SCAN single point with Bader charges (24 atoms, 294 k-points, spin-polarised): 6.2 min on 16 vCPUs (Intel Xeon)."]}}